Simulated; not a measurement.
{"formula": "ZnPuF6·3H2O", "space_group": "C2/c", "property": "magnetic ground state among collinear orders", "method": {"name": "r²SCAN", "program": "dft", "known_error": "On compounds of Ce, Yb and the actinides in our tests, it told rightly whether a magnet has a net moment or is an antiferromagnet in 29 of 41, and gave moments to 30 of 43 that have no magnetic order."}, "notes": ["The moments are spins alone, and a site's is that within a sphere whose radius is about 0.4 of its atom's shortest bond.", "The values with spin–orbit coupling rest on a further run, with no atom moved and the spins started along c. All the others leave it out. A small change in an actinide's spin doesn't show that the coupling matters little.", "A partly filled 5f shell has several states in r²SCAN, and a calculation can end in one that is up to 0.1 eV per atom above the lowest, with another gap and another ranking of the magnetic orders.", "The moments on plutonium are the spins alone, without the orbital moment, which opposes the spin and is usually as large or larger. The real moments on plutonium, and their order, may be quite different, or they may vanish.", "r²SCAN puts the filled 5f levels of plutonium too high and the empty ones too low, so the real gap may be much wider than r²SCAN's, as it was by 1.5 to 2 eV in our tests of three dioxides."], "caution": "Some of these results are doubtful; see the notes after them.", "values": {"magnetic_order": "ferromagnetic", "kind_of_order_is_decided_in_this_method": false, "net_moment_μB_per_formula_unit": 4.0, "magnetisation_T": 0.28, "site_moments_μB": {"Pu": 3.55}, "with_spin_orbit": {"sizes_of_spin_moments_μB": {"Pu": 3.4}, "net_spin_moment_μB_per_formula_unit": 3.85}, "without_it_on_the_same_k_points": {"sizes_of_spin_moments_μB": {"Pu": 3.55}, "net_spin_moment_μB_per_formula_unit": 4.0}, "list_of_orders_from_another_structure_or_filling": [{"order": "spins opposed in half of the Pu–Pu pairs at 3.94 Å, none at 6.92 Å and none at 6.94 Å", "energy_meV_per_magnetic_atom": -99}, {"order": "spins opposed in none of the Pu–Pu pairs at 3.94 Å, all at 6.92 Å and half at 6.94 Å", "energy_meV_per_magnetic_atom": -99}, {"order": "spins opposed in half of the Pu–Pu pairs at 3.94 Å, all at 6.92 Å and half at 6.94 Å", "energy_meV_per_magnetic_atom": -98}, {"order": "spins opposed in half of the Pu–Pu pairs at 3.94 Å, none at 6.92 Å and all at 6.94 Å", "energy_meV_per_magnetic_atom": -98}, {"order": "spins opposed in all of the Pu–Pu pairs at 3.94 Å, all at 6.92 Å and half at 6.94 Å", "energy_meV_per_magnetic_atom": -98}, {"order": "parallel spins", "energy_meV_per_magnetic_atom": 0}]}, "structure": {"cell": {"a": 12.041, "b": 6.928, "c": 7.88, "beta": 92.55}, "sites": [["Zn", "4c", 0.25, 0.25, 0], ["Pu", "4e", 0, 0.018, 0.25], ["O", "4e", 0, 0.375, 0.25], ["O", "8f", 0.1785, 0.4831, 0.5707], ["H", "8f", 0.0567, 0.4528, 0.1987], ["H", "8f", 0.1434, 0.3823, 0.5013], ["H", "8f", 0.2291, 0.4171, 0.6526], ["F", "8f", 0.0691, 0.1331, 0.5087], ["F", "8f", 0.1204, 0.2098, 0.8377], ["F", "8f", 0.1711, 0.1441, 0.2014]], "relaxed_in": "r²SCAN", "starting_structure": "a calculated one from the Open Quantum Materials Database"}, "ground_state": {"method": "r²SCAN", "program": "dft", "energy_above_hull_meV_per_atom": 0}, "notes_on_the_results": {"notes": ["By their coarse meshes of k-points, the list's energies can be several meV off.", "The magnetic order is undecided, since the lowest states are too close to rank with confidence. One of them has opposed spins and no net moment, and the values are for another.", "This is the lowest state found from nine collinear starts. The list's distances and energies, per Pu, are from rougher runs with fewer k-points, on the structure to which parallel spins first relaxed. With the two compared states relaxed and with the full k-points, the best other state (spins opposed in none of the pairs at 3.94 Å, all at 6.92 Å and half at 6.94 Å) lies within 0.1 meV per Pu of it. The list leaves out further states, from −0.4 up.", "Parallel spins gain 115 meV per Pu by a distortion that changes the crystal's symmetry, to which an opposed order led, and the comparison allows for that. Much of that gain may come from another filling of the f orbitals, and not from the atoms' moves.", "A distortion to a lower symmetry strains the crystal by up to 0.7% and shifts atoms by up to 0.07 Å, which is averaged out in the structure that is given.", "The list is from before parallel spins gained 115 meV per Pu, so its differences hold much of that gain, and aren't couplings of the spins."]}}